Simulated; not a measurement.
{"material": "ZrO2 with Y on 3.12% of the cation sites and V on 3.12% of the cation sites, stress-free", "series": ["ZrO2 with 1 Y on cation sites and 1 X on cation sites, in a cell of 32 formula units, stress-free: the element X changes", "Fluorite oxides with 1 Y on cation sites and 1 V on cation sites, in a cell of 32 formula units, stress-free: the host changes", "ZrO2 with 1 X on cation sites and 1 V on cation sites, in a cell of 32 formula units, stress-free: the element X changes", "ZrO2 with n Y on cation sites and n V on cation sites, in a cell of 32 formula units, stress-free: the number n changes"], "method": "Plane-wave PAW DFT in our DFT code, with static nuclei, in a neutral periodic cell of 32 formula units, Zr30YVO64. Structures were searched with the learned potential PET-MAD, which also proposed the steps, and relaxed on r²SCAN+rVV10's forces at the k-point (¼, ¼, ¼). Values in r²SCAN, PBEsol and LDA are each relaxed again in that functional, on its own lattice, and HSE06's are single points on the r²SCAN+rVV10 structures. Energies, gaps and charges are taken on four k-points that include Γ, after a search for lower electronic states, which also tries spin in the main method, and in the others if the gap is narrow. A gap is between the last filled and the first empty level there, a defect's included. The smooth cutoff is centred at 570 eV, or 510 eV in HSE06. The cell's edges are free and its angles held. The polar phase's long axis is a, its polar and spacer layers alternate along b, and its polar axis is c. Space groups are those of the pure oxides. The starting state was tested for a plateau by relaxing its atoms further, towards 0.001 eV/Å, and then its cell if they moved, and any fall of over 0.5 meV per formula unit was kept. The reversed states and any minimum on a route weren't tested so. The cations are in one fixed quasi-random arrangement. Coordinations are Hoppe's effective ones, with their weighted bond lengths. The dopants' and vacancies' sites aren't searched again in the reversed state, so it can differ in energy. Uniform reversal is a climbing elastic band on which the rows of anions along c are held in step, as is the ions' net shift along a and b. The atoms are otherwise free. A barrier is its top over the starting state. That top wasn't tested for a second unstable direction, so a lower way may lie beside it. The polarisation is half the charge that a reversal moves along c, by Berry phases. Those phases, and the images' and the reversed state's energies, are at (¼, ¼, ¼). The steepest slope is the field along c at which the band's own path would run downhill throughout. Nothing is relaxed in a field, so it only estimates the intrinsic coercive field. Real films switch by nuclei and moving walls, at lower fields. The free path holds no atoms, and its barrier depends on the cell's size. It was searched with PET-MAD, on which its way between the saddles rests. The other methods have only the saddle that is highest in the main one.", "known_errors": ["The checks against measurements give mean differences, for r²SCAN+rVV10 unless another method is named. Our marks were set beforehand. A value's is in brackets, and changes between compositions or stresses have to be within 50% of their size, with 80% going the right way.", "The polarisation by the tetragonal route, against spontaneous ones inferred from Y-doped HfO2 films: 12% off on 3 values (mark 20%). This met our marks.", "That polarisation, against √3 times the remanent one of (111) HfO2 films with Ce, Y or Zr: 2.1 times as large on 5 values (mark 20%); the changes are 46% off; 2 of 2 go the right way. This missed our marks. A remanent value counts only the part of a film that is polar and switches.", "The steepest slope of a uniform reversal's energy against its polarisation, on the route where it's least, against the coercive fields along c of (111) HfO2 films with Ce, Y or Zr: 7.7 times as large on 5 values (mark 50%). This missed our marks. Films switch by nuclei and moving walls.", "Barriers have no measured values. Other dopants weren't checked, nor the effects of vacancies or strain.", "VASP's r²SCAN+rVV10 differs by 4% on 22 barriers (of 74 meV per formula unit on average).", "In undoped crystals, on 24 barriers (of 106 meV per formula unit on average), the differences from the RPA are 5% for r²SCAN+rVV10, 7% for r²SCAN, 5% for PBEsol, 9% for LDA and 12% for HSE06.", "The free path is searched twice, the second time harder, and the lower sound one is kept. ", "Our DFT code warns that the Berry phases' mesh is coarse, but 2×2×4 k-points changed 15 polarisations by 0.3% at most.", "Another quasi-random arrangement of the dopants changed 48 uniform barriers by 11% on average, and 37 meV per formula unit at most."], "starting_state": {"r²SCAN+rVV10": {"a_b_c_A": [5.293, 5.062, 5.088], "volume_per_cation_site_A3": 34.08, "by_element": {"Y": {"coordination": 6.8, "bond_A": 2.261, "bader_charge_e": 2.25}, "Zr": {"coordination": 6.6, "bond_A": 2.141, "bader_charge_e": 2.69}, "V": {"coordination": 4.8, "bond_A": 1.845, "bader_charge_e": 2.36}, "O": {"coordination": 3.3, "bond_A": 2.127, "bader_charge_e": -1.33}}, "mean_anion_shifts_from_fluorite_A": {"tetragonal_along_a": 0.372, "polar_along_c": 0.263, "antipolar_along_c": 0.269}}, "gap_eV": {"r²SCAN+rVV10": 2.05, "HSE06": 3.21}}, "uniform_reversal": {"by the tetragonal structure": {"motion": "The threefold oxygens go back through their fluorite sites, and the same layers end polar.", "barrier_meV_per_formula_unit": {"r²SCAN+rVV10": 22.6, "HSE06": 21.0}, "polarisation_uC_per_cm2": {"r²SCAN+rVV10": 48.2, "r²SCAN": 45.6, "PBEsol": 49.4, "LDA": 52.2}, "steepest_slope_as_a_field_there_and_back_MV_per_cm": {"r²SCAN+rVV10": [8.0, 7.9], "r²SCAN": [7.7, 7.5], "PBEsol": [8.4, 8.2]}, "reversed_state's_energy_meV_per_formula_unit": {"r²SCAN+rVV10": -4.6, "r²SCAN": -4.6, "PBEsol": -4.1, "LDA": -4.0}, "no_field": "In LDA the band takes another way, or is too irregular for one.", "r²SCAN+rVV10": {"tetragonal_minimum": "yes", "anions'_mean_travel_against_the_cations_A": 0.524, "effective_charge_of_an_anion_over_that_travel_e": -1.95, "images": {"charge_switched_uC_per_cm2": [0.0, 6.6, 13.1, 20.9, 28.2, 37.0, 48.1, 59.1, 68.2, 75.0, 83.1, 89.7, 96.3], "energy_meV_per_formula_unit": [0.0, 5.4, 16.3, 22.6, 17.6, 3.4, -6.4, 2.1, 14.6, 18.4, 11.5, 0.8, -4.6], "largest_force_left_eV_per_A": 0.03}}, "top": {"r²SCAN+rVV10": {"a_b_c_A": [5.265, 5.091, 5.096], "volume_per_cation_site_A3": 34.15, "by_element": {"Y": {"coordination": 7.2, "bond_A": 2.284, "bader_charge_e": 2.26}, "Zr": {"coordination": 6.3, "bond_A": 2.132, "bader_charge_e": 2.69}, "V": {"coordination": 4.0, "bond_A": 1.77, "bader_charge_e": 2.34}, "O": {"coordination": 3.1, "bond_A": 2.114, "bader_charge_e": -1.33}}, "mean_anion_shifts_from_fluorite_A": {"tetragonal_along_a": 0.325, "polar_along_c": 0.141, "antipolar_along_c": 0.121}}, "gap_eV": {"r²SCAN+rVV10": 2.49, "HSE06": 3.63}}}, "with the layers changing roles": {"motion": "The spacer layers turn polar as the polar ones turn into spacers. Halfway is the Pbcn structure, or the tetragonal one where the antipolar shift vanishes.", "barrier_meV_per_formula_unit": {"r²SCAN+rVV10": 25.2, "r²SCAN": 24.4, "PBEsol": 25.9, "HSE06": 24.9}, "polarisation_uC_per_cm2": {"r²SCAN+rVV10": 48.4, "r²SCAN": 45.8, "PBEsol": 49.6, "LDA": 52.4}, "steepest_slope_as_a_field_there_and_back_MV_per_cm": {"r²SCAN+rVV10": [7.5, 8.2], "r²SCAN": [7.3, 7.9], "PBEsol": [7.9, 8.3], "LDA": [7.8, 8.2]}, "reversed_state's_energy_meV_per_formula_unit": {"r²SCAN+rVV10": -0.8, "r²SCAN": -0.5, "PBEsol": -0.9, "LDA": -1.2}, "antipolar_shift_near_halfway_A": {"r²SCAN+rVV10": 0.0, "r²SCAN": 0.01, "PBEsol": 0.0, "LDA": 0.01}, "r²SCAN+rVV10": {"anions'_mean_travel_against_the_cations_A": 0.527, "effective_charge_of_an_anion_over_that_travel_e": -1.96, "images": {"charge_switched_uC_per_cm2": [0.0, 5.7, 11.6, 17.6, 32.4, 40.0, 48.6, 58.1, 65.2, 72.9, 79.5, 85.5, 91.2, 96.9], "energy_meV_per_formula_unit": [0.0, 4.1, 13.1, 21.2, 24.1, 20.5, 12.2, 7.7, 13.5, 21.0, 25.1, 21.7, 12.9, 3.5, -0.8], "largest_force_left_eV_per_A": 0.06}}, "top": {"r²SCAN+rVV10": {"a_b_c_A": [5.262, 5.091, 5.092], "volume_per_cation_site_A3": 34.1, "by_element": {"Y": {"coordination": 7.1, "bond_A": 2.282, "bader_charge_e": 2.25}, "Zr": {"coordination": 6.3, "bond_A": 2.133, "bader_charge_e": 2.69}, "V": {"coordination": 4.2, "bond_A": 1.797, "bader_charge_e": 2.35}, "O": {"coordination": 3.1, "bond_A": 2.118, "bader_charge_e": -1.33}}, "mean_anion_shifts_from_fluorite_A": {"tetragonal_along_a": 0.32, "polar_along_c": -0.124, "antipolar_along_c": 0.106}}, "gap_eV": {"r²SCAN+rVV10": 2.47, "HSE06": 3.61}}}, "across the cation planes": {"motion": "The threefold oxygens go on through a plane of cations, by the Pbcm structure. That moves charge the opposite way to the other two routes.", "barrier_meV_per_formula_unit": {"r²SCAN+rVV10": 124.5, "r²SCAN": 140.1, "PBEsol": 127.7, "LDA": 120.4, "HSE06": 161.9}, "polarisation_uC_per_cm2": {"r²SCAN+rVV10": 71.2, "r²SCAN": 73.0, "PBEsol": 70.6, "LDA": 69.8}, "steepest_slope_as_a_field_there_and_back_MV_per_cm": {"r²SCAN+rVV10": [12.3, 11.8], "r²SCAN": [13.2, 12.6], "PBEsol": [13.1, 12.5], "LDA": [13.6, 12.8]}, "reversed_state's_energy_meV_per_formula_unit": {"r²SCAN+rVV10": -0.8, "r²SCAN": -0.5, "PBEsol": -0.9, "LDA": -1.2}, "r²SCAN+rVV10": {"anions'_mean_travel_against_the_cations_A": 0.745, "effective_charge_of_an_anion_over_that_travel_e": -2.03, "images": {"charge_switched_uC_per_cm2": [0.0, 8.2, 19.2, 32.8, 50.5, 70.8, 92.0, 110.4, 124.2, 134.4, 142.3], "energy_meV_per_formula_unit": [0.0, 7.3, 29.9, 64.9, 105.3, 124.4, 103.9, 63.2, 29.1, 6.5, -0.8], "largest_force_left_eV_per_A": 0.08}}, "top": {"r²SCAN+rVV10": {"a_b_c_A": [5.289, 5.001, 4.998], "volume_per_cation_site_A3": 33.05, "by_element": {"Y": {"coordination": 6.6, "bond_A": 2.274, "bader_charge_e": 2.24}, "Zr": {"coordination": 6.2, "bond_A": 2.129, "bader_charge_e": 2.67}, "V": {"coordination": 5.2, "bond_A": 1.878, "bader_charge_e": 2.34}, "O": {"coordination": 3.0, "bond_A": 2.106, "bader_charge_e": -1.32}}, "mean_anion_shifts_from_fluorite_A": {"tetragonal_along_a": 0.372, "polar_along_c": 0.622, "antipolar_along_c": 0.621}}, "gap_eV": {"r²SCAN+rVV10": 2.09, "HSE06": 3.22}}}}, "easiest_uniform_route": {"r²SCAN+rVV10": "by the tetragonal structure", "HSE06": "by the tetragonal structure"}, "lowest_free_path_found": {"search": "PET-MAD relaxed 14 paths, towards 3 reversed states. The one that was kept, by its r²SCAN+rVV10 top, began as the route by the tetragonal structure, taken as a moving front. It has 2 high summits in PET-MAD, of which r²SCAN+rVV10 refined 1.", "barrier_meV_per_formula_unit": {"r²SCAN+rVV10": 17.0, "r²SCAN": 16.7, "PBEsol": 17.4, "LDA": 15.3, "HSE06": 15.7}, "r²SCAN+rVV10": {"barrier_eV_per_cell": 0.54, "barrier_over_the_lowest_uniform_one": 0.75, "rows_of_oxygen_at_the_top": {"under a fifth of the way": 4, "on their way": 4, "over four fifths of the way": 0}}, "top": {"r²SCAN+rVV10": {"a_b_c_A": [5.262, 5.087, 5.096], "volume_per_cation_site_A3": 34.11, "by_element": {"Y": {"coordination": 7.4, "bond_A": 2.297, "bader_charge_e": 2.26}, "Zr": {"coordination": 6.3, "bond_A": 2.135, "bader_charge_e": 2.69}, "V": {"coordination": 4.5, "bond_A": 1.809, "bader_charge_e": 2.36}, "O": {"coordination": 3.1, "bond_A": 2.12, "bader_charge_e": -1.33}}, "mean_anion_shifts_from_fluorite_A": {"tetragonal_along_a": 0.328, "polar_along_c": 0.145, "antipolar_along_c": 0.131}}, "gap_eV": {"r²SCAN+rVV10": 2.52, "HSE06": 3.7}}}, "changes": {"from": "ZrO2, stress-free", "the barrier to uniform reversal by the tetragonal structure, in meV per formula unit": {"r²SCAN+rVV10": -19.6, "HSE06": -20.1, "methods_agree_on_the_sign": "yes among these, but there is no value in LDA"}, "the barrier to uniform reversal with the layers changing roles, in meV per formula unit": "Not compared, as the two cases' bands pass by different structures halfway.", "the barrier to uniform reversal across the cation planes, in meV per formula unit": {"r²SCAN+rVV10": -4.6, "r²SCAN": -2.3, "PBEsol": -7.1, "LDA": -10.3, "HSE06": -1.9, "methods_agree_on_the_sign": "too close to tell"}, "the barrier on the lowest free path found, in meV per formula unit": {"r²SCAN+rVV10": -25.2, "r²SCAN": -24.1, "PBEsol": -24.2, "LDA": -23.0, "HSE06": -25.2, "methods_agree_on_the_sign": "yes", "note": "The two paths differ in kind, as only one has its rows in step at its top."}, "the polarisation that reverses by the tetragonal structure, in μC/cm²": {"r²SCAN+rVV10": -5.5, "r²SCAN": -6.1, "PBEsol": -5.1, "LDA": -4.2, "methods_agree_on_the_sign": "yes"}, "the polarisation that reverses across the cation planes, in μC/cm²": {"r²SCAN+rVV10": 4.7, "r²SCAN": 5.2, "PBEsol": 4.4, "LDA": 3.7, "methods_agree_on_the_sign": "yes"}}, "r²SCAN+rVV10_structure_at_the_top_by_the_tetragonal_structure": {"cell_A": [[10.53, 0.0, 0.0], [0.0, 10.181, 0.0], [0.0, 0.0, 10.193]], "fractional_positions": {"Y": "0.0077 0.9999 0.0124", "Zr": "0.0097 0.0075 0.5089; 0.9895 0.2480 0.2571; 0.9947 0.2462 0.7578; 0.0072 0.5013 0.0100; 0.0030 0.5077 0.5115; 0.9926 0.7484 0.2633; 0.9936 0.7471 0.7621; 0.2417 0.0056 0.2581; 0.2413 0.0013 0.7572; 0.2532 0.2453 0.0035; 0.2600 0.2436 0.5084; 0.2412 0.5039 0.7576; 0.2626 0.7504 0.0131; 0.2560 0.7405 0.5025; 0.5044 0.0067 0.0095; 0.5083 0.0008 0.5050; 0.4990 0.2491 0.2629; 0.4893 0.2448 0.7591; 0.5110 0.5111 0.0035; 0.5124 0.4985 0.5067; 0.5012 0.7522 0.2521; 0.4859 0.7443 0.7519; 0.7443 0.0096 0.2543; 0.7419 0.0034 0.7601; 0.7590 0.2467 0.0044; 0.7607 0.2449 0.5108; 0.7422 0.5065 0.2575; 0.7418 0.5071 0.7581; 0.7619 0.7516 0.0048; 0.7558 0.7498 0.5088", "V": "0.2352 0.4976 0.2627", "O": "0.1455 0.1331 0.1396; 0.1067 0.1434 0.3883; 0.1465 0.1314 0.6337; 0.1137 0.1443 0.8835; 0.0837 0.3845 0.1542; 0.1712 0.4017 0.3946; 0.0881 0.3860 0.6466; 0.1637 0.3960 0.9061; 0.1643 0.6145 0.1530; 0.0987 0.6438 0.3990; 0.1438 0.6350 0.6426; 0.1043 0.6402 0.8999; 0.1062 0.8681 0.1588; 0.1681 0.8987 0.4144; 0.0790 0.8947 0.6622; 0.1687 0.8882 0.9040; 0.3943 0.1407 0.1308; 0.3582 0.1091 0.3845; 0.3948 0.1145 0.6322; 0.3552 0.1151 0.8840; 0.3240 0.3901 0.1749; 0.4203 0.3453 0.4228; 0.3318 0.3540 0.6656; 0.4138 0.3575 0.9179; 0.4119 0.6435 0.1151; 0.3397 0.5981 0.3609; 0.3917 0.6135 0.6205; 0.3549 0.6172 0.8766; 0.3505 0.8806 0.1530; 0.4157 0.8436 0.4137; 0.3290 0.8524 0.6591; 0.4166 0.8583 0.9076; 0.6430 0.1410 0.1364; 0.6075 0.1313 0.3845; 0.6444 0.1332 0.6350; 0.6031 0.1385 0.8869; 0.5748 0.4018 0.1633; 0.6660 0.3867 0.4058; 0.5840 0.3915 0.6614; 0.6660 0.3969 0.9110; 0.6543 0.6386 0.1350; 0.5989 0.6302 0.3821; 0.6428 0.6328 0.6321; 0.6069 0.6413 0.8812; 0.5935 0.8972 0.1567; 0.6627 0.8887 0.4028; 0.5819 0.8901 0.6571; 0.6633 0.8994 0.9128; 0.8867 0.1246 0.1404; 0.8563 0.1152 0.3892; 0.8964 0.1192 0.6355; 0.8536 0.1203 0.8810; 0.8322 0.3657 0.1546; 0.9171 0.3611 0.4083; 0.8357 0.3627 0.6577; 0.9169 0.3577 0.9079; 0.9038 0.6197 0.1391; 0.8501 0.6167 0.3889; 0.8938 0.6179 0.6391; 0.8548 0.6110 0.8896; 0.8442 0.8657 0.1565; 0.9152 0.8607 0.4104; 0.8310 0.8603 0.6567; 0.9048 0.8551 0.8997"}}, "notes_on_the_results": {"doubts": ["In LDA the band by the tetragonal structure settled on another way than in r²SCAN+rVV10, so its top (27.6 meV per formula unit) isn't counted as this route's barrier."]}, "run_times": ["tighter r²SCAN+rVV10 relaxations of the phases in our DFT code, 12 runs (96 atoms): 44 to 77 s each on 8 vCPUs (AMD EPYC 9755).", "one route's r²SCAN+rVV10 relaxations and elastic bands in our DFT code, with starts and steps from PET-MAD, 3 runs (96 atoms): 691 to 2,017 s each on 8 vCPUs (AMD EPYC 9755).", "a search for paths with PET-MAD, and its r²SCAN+rVV10 saddles in our DFT code, 2 runs (96 atoms): 752 to 1,072 s each on 16 vCPUs (Intel Xeon 6975P-C).", "r²SCAN+rVV10 single points in our DFT code, with a search for lower electronic states and Bader charges (96 atoms): 1,908 s on 8 vCPUs (AMD EPYC 9755).", "the phases, bands and saddle relaxed again in r²SCAN, in our DFT code, with steps from PET-MAD (96 atoms): 1,834 s on 8 vCPUs (AMD EPYC 9755).", "tighter r²SCAN relaxations of the phases in our DFT code (96 atoms): 194 s on 8 vCPUs (AMD EPYC 9755).", "r²SCAN single points in our DFT code, with a search for lower electronic states (96 atoms): 780 s on 8 vCPUs (AMD EPYC 9755).", "the phases, bands and saddle relaxed again in PBEsol, in our DFT code, with steps from PET-MAD (96 atoms): 1,023 s on 8 vCPUs (AMD EPYC 9755).", "tighter PBEsol relaxations of the phases in our DFT code (96 atoms): 156 s on 8 vCPUs (AMD EPYC 9755).", "PBEsol single points in our DFT code, with a search for lower electronic states (96 atoms): 156 s on 8 vCPUs (AMD EPYC 9755).", "the phases, bands and saddle relaxed again in LDA, in our DFT code, with steps from PET-MAD (96 atoms): 1,490 s on 8 vCPUs (AMD EPYC 9755).", "tighter LDA relaxations of the phases in our DFT code (96 atoms): 176 s on 8 vCPUs (AMD EPYC 9755).", "LDA single points in our DFT code, with a search for lower electronic states (96 atoms): 175 s on 8 vCPUs (AMD EPYC 9755).", "HSE06 single points in our DFT code, with a search for lower electronic states (96 atoms): 59 s on one H100.", "r²SCAN+rVV10 single points in our DFT code, with a search for lower electronic states and Berry phases (96 atoms): 2,432 s on 8 vCPUs (AMD EPYC 9755).", "r²SCAN single points in our DFT code, with a search for lower electronic states and Berry phases (96 atoms): 2,331 s on 8 vCPUs (AMD EPYC 9755).", "PBEsol single points in our DFT code, with a search for lower electronic states and Berry phases (96 atoms): 630 s on 8 vCPUs (AMD EPYC 9755).", "LDA single points in our DFT code, with a search for lower electronic states and Berry phases (96 atoms): 448 s on 8 vCPUs (AMD EPYC 9755).", "r²SCAN+rVV10 single points in our DFT code, with a search for lower electronic states, 2 runs (96 atoms): 249 to 284 s each on 8 vCPUs (AMD EPYC 9755)."]}